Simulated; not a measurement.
{"formula": "RuAl2", "space_group": "Fddd", "property": "dielectric response", "method": {"name": "r²SCAN perturbation theory, at 0 K", "program": "dft", "known_error": "In our tests against measurements, in r²SCAN, electronic permittivities over 5, in transition metals' compounds, were typically 16% too high (12 crystals), and static ones over 40 were from 6 to 130% too high, the largest worst (8, mostly measured at room temperature)."}, "notes": ["The indices and the reflectance, at normal incidence, hold well below the gap and above the vibrations, and the polarisability is by Clausius and Mossotti's relation. A single permittivity is a mean over directions, and the single index and the reflectance follow from the mean electronic permittivity. The principal indices are listed lowest first, and the birefringence is their spread.", "Tensors have x along a and y in the plane of a and b, and a Born tensor is that of the atom at its site's listed position, with a row for each direction of the field.", "The listed frequencies are harmonic, at Γ and transverse, with each degenerate set given once. Stability away from Γ wasn't calculated.", "The remaining notes are on the crystal's structure and ground state.", "In an intermetallic compound, boride, carbide or silicide of a transition metal, the gap in r²SCAN can be too wide as well as too narrow."], "caution": "Some of these results are doubtful; see the notes after them.", "values": {"static_permittivity": 43.3, "electronic_permittivity": 19.5, "ionic_permittivity": 23.8, "refractive_index": 4.42, "principal_refractive_indices": [4.203, 4.41, 4.626], "birefringence": 0.424, "reflectance_below_the_gap": 0.398, "electronic_polarisability_Å3_per_formula_unit": 8.47, "static_permittivity_tensor": [[59.1, 0, 0], [0, 39.6, 0], [0, 0, 31.2]], "electronic_permittivity_tensor": [[21.4, 0, 0], [0, 17.7, 0], [0, 0, 19.4]], "born_charges_e": [{"site": "Ru", "mean": -6.13, "tensor": [[-6.76, 0, 0], [0, -6.24, 0], [0, 0, -5.38]]}, {"site": "Al", "mean": 3.06, "tensor": [[3.38, 0, -0.68], [0, 3.12, 0], [-0.49, 0, 2.69]]}], "infrared_active_frequencies_cm-1": [132, 245, 271, 300, 396], "permittivity_that_each_adds": [8.27, 7.33, 3.32, 4.3, 0.59], "other_optical_frequencies_cm-1": [185, 211, 232, 247, 249, 356, 357, 385, 420, 476], "highest_polar_longitudinal_frequency_cm-1": 423}, "structure": {"origin_choice": 2, "cell": {"a": 4.706, "b": 7.979, "c": 8.783}, "sites": [["Ru", "8a", 0.125, 0.125, 0.125], ["Al", "16f", 0.125, 0.454, 0.125]], "relaxed_in": "r²SCAN", "starting_structure": "a calculated one from the Materials Project"}, "ground_state": {"method": "r²SCAN", "program": "dft", "energy_above_hull_meV_per_atom": 0, "magnetic_order": "none"}, "notes_on_the_results": {"notes": ["Of the 23.8 that the ions add to the mean permittivity, 8.27 comes from the vibration at 132 cm⁻¹ (kinetic energy 85% Al and 15% Ru), 7.33 from that at 245 cm⁻¹ (65% Al and 35% Ru) and 4.30 from that at 300 cm⁻¹ (80% Al and 20% Ru). The polar vibrations' mean frequency, weighted by what each adds and taken over inverse squares, is 185 cm⁻¹.", "The lowest optical vibration's kinetic energy is 85% Al and 15% Ru, and the highest one's 100% Al.", "With so narrow a gap the electronic permittivity can be far off.", "The structure's symmetry forbids piezoelectricity."]}, "run_times": {"this_property": ["r²SCAN DFPT Γ-point phonons, permittivity and Born charges with their ground state (6 atoms, 256 k-points, 256-point k-mesh for the field's response in a reduced basis): 1.7 min on 16 vCPUs (AMD EPYC)."]}}